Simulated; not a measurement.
{"formula": "Hf4InAlC2", "space_group": "P-3m1", "property": "plasma frequency and Fermi velocity", "method": {"name": "r²SCAN", "program": "The DFT code and BoltzTraP2 26.3.1", "known_error": "In our tests on 28 metals, its plasma frequencies missed the measured ones by 13% in the median and were mostly too high, most of all in the magnets Fe and FeSn, at 1.7 and 2.6 times the measured."}, "notes": ["BoltzTraP2 interpolated the bands from 5002 irreducible k-points. The sums over the Fermi surface are at 300 K, without spin–orbit coupling. The plasma frequency is Drude's, unscreened. All electrons are taken to have one mean free path λ, which isn't calculated. Correlations that make electrons heavier are left out."], "structure": {"cell": {"a": 3.29, "c": 29.139}, "sites": [["Hf", "2d", "1/3", "2/3", 0.0426], ["Hf", "2d", "1/3", "2/3", 0.2024], ["Hf", "2d", "1/3", "2/3", 0.542], ["Hf", "2d", "1/3", "2/3", 0.7131], ["In", "2d", "1/3", "2/3", 0.3726], ["Al", "2d", "1/3", "2/3", 0.8774], ["C", "1a", 0, 0, 0], ["C", "1b", 0, 0, 0.5], ["C", "2c", 0, 0, 0.2454]], "relaxed_in": "r²SCAN", "starting_structure": "a calculated one, made by putting other elements into a structure from the Materials Project or the Crystallography Open Database and relaxing it with the learned potential PET-OMat"}, "values": {"plasma_frequency_eV": 4.16, "rms_fermi_velocity_1e5_m_per_s": 6.7, "resistivity_times_mean_free_path_1e-16_ohm_m2": 19.5, "lowest_plasma_frequency_eV": 1.97, "highest_plasma_frequency_eV": 4.91, "resistivity_times_mean_free_path_along_best_axis_1e-16_ohm_m2": 14.5, "resistivity_times_mean_free_path_along_worst_axis_1e-16_ohm_m2": 63.6}, "ground_state": {"method": "r²SCAN", "program": "dft", "energy_above_hull_meV_per_atom": 27, "magnetic_order": "none"}, "notes_on_the_results": {"notes": ["The plasma frequency is 4.91 eV in the ab plane and 1.97 along c, with a root mean square of 4.16. On their own k-mesh, these sums have 0.25 states per eV and atom at the Fermi level.", "The resistivity times λ is 14.5 × 10⁻¹⁶ Ω m² in the ab plane and 63.6 along c, with a harmonic mean of 19.5."]}, "run_times": {"this_property": ["r²SCAN single point with band energies, 13 runs (16 atoms, 225 k-points): from 13 s (bands at 48 k-points) to 90 s (bands at 1,250 k-points) on 16 vCPUs (AMD EPYC), summing to 11 min.", "BoltzTraP2, band interpolation and Boltzmann transport, 4 runs (16 atoms, 10 bands): from 6 s (91 irreducible k-points) to 20 s (1,593 irreducible k-points) on 4 vCPUs (Intel Xeon), summing to 43 s.", "BoltzTraP2, band interpolation and Boltzmann transport (16 atoms, 10 bands, 5,002 irreducible k-points): 1.7 min on 32 vCPUs (Intel Xeon).", "Together these used 3.8 vCPU-hours."]}}